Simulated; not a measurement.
{"material": "amorphous SiO₂/largely crystalline HfO₂ with an oxide layer of 50% Ca and 50% La", "family": "dipole layers between amorphous silica and largely crystalline hafnia", "design": {"dopant": "Ca", "codopant": "La", "share": 50}, "added_cations_1e14_per_cm2": {"Ca": 3.63, "La": 3.63}, "method": "Learned potentials made this structure. NEP89 quenched the two films, and PET-MAD relaxed them, and then, with every mass set to 25 u, melted the middle of the stack at 5000 K, held it at 3200 K for 4.5 ps, cooled it to 1400 K in 9 ps and then to 100 K, and relaxed it. r²SCAN at 500 eV (PAW, Γ point, dipole correction) then relaxed it for up to 12 steps, towards 0.12 eV/Å. Atoms tagged 0 stayed where the potentials put them, and those tagged 2 moved as one body. The undoped stacks' and crystalline oxides' values were calculated beforehand in the DFT code, with the same PAW files. A threshold shift is the vacuum step of a blank, which is the same stack with a layer of HfO₂, less this stack's.", "check_against_measurements": "This method missed its check: for six elements, differences between mean shifts were 0.32 V off, where 0.25 was allowed and predicting no change gives 0.44. That supports a large change's direction, and not its size. The other quantities are unchecked. No measured shift was compared for Ca.", "limits": "There is no silicon channel, gate metal or fixed charge, and the layer was put at the interface by hand. The potentials have no explicit long-range electrostatics. PET-MAD's energies favour large dipoles more than r²SCAN's do, so it probably exaggerates differences between layers. The slab's free faces can set its gap. The melt's height is fixed by an assumed volume for each oxide, which the added thickness mostly repeats.", "note": "This is one small glass. Its step scatters from glass to glass by 0.6 to 1.2 V, depending on the layer, so only the mean of many is a prediction. A state's shares are as the DFT code divides it among the atoms, and another division would give other shares.", "zero_of_the_shifts": "The blank only adds HfO₂ to HfO₂, which should shift nothing, yet its vacuum step lies 0.26 ± 0.05 V from that of the stack with no layer, for an unknown cause. So the zero of these shifts is unsure by about that much, and those from the blank were mostly more negative than the measured ones.", "threshold_shift_of_all_cells_V": {"mean": -0.722, "standard_error": 0.076, "cells": 127, "mean_from_the_stack_with_no_layer": -0.454}, "r2SCAN": {"vacuum_step_hafnia_less_silica_eV": -1.667, "slab_gap_eV": 4.193, "highest_filled_state_shares": {"O": 0.95, "Si": 0.03, "Hf": 0.01, "La": 0.01, "Ca": 0.0}, "lowest_empty_state_shares": {"O": 0.44, "Si": 0.0, "Hf": 0.34, "La": 0.05, "Ca": 0.17}, "threshold_shift_V": 0.205, "largest_force_left_eV_per_angstrom": 0.112, "dopants": {"Ca": {"effective_coordination_number": 4.68, "oxygen_bond_angstrom": 2.359, "share_of_its_oxygens_on_Si": 0.24, "share_of_its_oxygens_on_Hf": 0.86}, "La": {"effective_coordination_number": 5.5, "oxygen_bond_angstrom": 2.422, "share_of_its_oxygens_on_Si": 0.5, "share_of_its_oxygens_on_Hf": 0.65}}, "Si_O_Si_bridges": 41, "oxygens_on_one_Si": 14, "O_O_bonds": 0}, "structure_from_the_learned_potentials": {"cell_angstrom": [10.5, 10.5, 29.0], "elements": "O Si O O O O O O O O O O O Si Si Si O O Si Si O O O O Si Si O Si Si O Si O Si O O O O Si O Si Si O O O Si O O O O O Si O O O O O O O Si O Si O Si O O Si Si Si Si O O O Hf O O Hf Hf O O O O O O O O O O O O Hf O O O Hf O Hf O O O O O O Hf O Hf O O Hf Hf Hf O O Hf O O O Hf Hf O O O O Hf O Hf Hf O Hf O Hf O Hf O O Hf Hf O O O Hf O O O Hf O La La O O O Ca La O O Ca Ca O La O O O Ca", "tags": "011001110001000011001101111100011001001110000010100101100001111000110011111211222221112122211112112122211122112122221122112121221122211222111212111111111111111111", "positions_angstrom": [[9.02, 7.674, 6.068], [1.415, 10.094, 11.763], [3.427, 6.845, 10.77], [6.569, 7.898, 8.678], [5.704, 0.952, 7.72], [9.642, 5.416, 12.349], [5.227, 6.281, 12.953], [1.254, 3.692, 11.451], [7.184, 9.766, 6.13], [5.627, 4.313, 5.502], [6.888, 3.154, 7.386], [0.92, 6.241, 10.634], [9.786, 10.264, 6.028], [10.114, 6.482, 6.406], [3.222, 9.884, 6.348], [6.782, 3.162, 5.758], [5.178, 8.568, 11.506], [2.638, 4.626, 9.495], [4.653, 4.762, 6.768], [9.652, 3.538, 6.042], [5.839, 6.116, 10.471], [2.025, 0.824, 12.659], [3.261, 10.345, 7.9], [5.83, 2.674, 9.762], [4.875, 6.952, 11.494], [2.325, 6.21, 9.775], [2.1, 9.974, 10.285], [1.961, 1.206, 14.242], [9.175, 4.836, 8.664], [6.327, 1.685, 5.268], [5.993, 0.391, 6.196], [6.96, 10.032, 10.14], [7.236, 9.507, 14.337], [0.166, 2.249, 5.901], [3.303, 5.57, 6.343], [3.405, 8.212, 14.571], [5.41, 5.811, 7.733], [2.508, 6.942, 6.76], [6.902, 10.017, 12.821], [5.274, 2.458, 11.255], [7.749, 8.791, 9.387], [2.224, 7.022, 8.352], [3.272, 8.268, 6.268], [9.987, 6.098, 7.998], [8.67, 9.215, 6.558], [1.891, 0.118, 5.727], [8.821, 9.187, 14.324], [4.352, 3.371, 7.604], [5.127, 0.832, 11.554], [10.084, 5.055, 5.596], [0.534, 0.724, 6.43], [9.736, 4.264, 10.037], [1.067, 7.062, 6.048], [3.407, 1.711, 14.838], [6.228, 3.1, 12.378], [8.748, 9.251, 8.18], [8.274, 3.358, 5.186], [9.363, 3.619, 7.626], [5.638, 2.512, 8.193], [3.806, 3.129, 11.391], [6.023, 9.954, 11.455], [0.742, 7.575, 14.714], [0.148, 4.889, 11.211], [4.597, 10.316, 5.628], [0.81, 0.624, 8.06], [6.348, 6.304, 8.933], [2.493, 3.285, 10.442], [2.109, 7.659, 13.77], [2.168, 0.381, 8.95], [7.698, 5.417, 8.928], [8.454, 7.93, 10.535], [2.43, 1.921, 9.555], [4.205, 6.163, 14.878], [2.694, 2.654, 17.689], [8.057, 8.793, 16.918], [2.042, 0.779, 23.381], [1.91, 9.378, 19.583], [10.127, 7.13, 17.531], [3.791, 7.178, 23.812], [3.791, 9.985, 23.753], [7.29, 9.987, 23.761], [7.292, 1.928, 23.811], [3.791, 4.736, 23.758], [6.918, 0.854, 19.289], [7.231, 3.387, 20.178], [3.825, 8.655, 20.094], [9.031, 4.782, 21.805], [0.195, 8.462, 20.062], [9.04, 7.504, 21.997], [9.04, 0.782, 23.383], [5.54, 10.03, 21.8], [1.015, 2.468, 14.765], [7.502, 3.235, 14.882], [5.583, 2.565, 19.273], [1.631, 10.37, 15.071], [2.041, 6.03, 23.385], [4.562, 7.224, 16.648], [7.429, 6.642, 18.431], [9.03, 10.031, 21.799], [0.524, 4.057, 16.799], [7.289, 4.738, 23.766], [5.54, 4.782, 21.804], [5.542, 0.78, 23.385], [5.499, 4.397, 18.315], [6.396, 3.995, 16.596], [4.194, 0.889, 19.406], [3.791, 1.926, 23.811], [0.292, 3.366, 22.285], [2.134, 2.429, 19.561], [2.523, 3.464, 15.958], [2.039, 4.778, 21.803], [3.848, 3.333, 20.198], [3.793, 8.616, 22.282], [2.042, 2.251, 21.994], [5.541, 7.503, 22.0], [2.038, 10.026, 21.798], [5.487, 9.88, 19.685], [8.843, 8.207, 18.887], [0.289, 9.986, 23.751], [0.292, 7.178, 23.811], [2.625, 6.183, 13.448], [2.415, 5.516, 15.921], [0.292, 8.615, 22.281], [9.074, 1.227, 16.391], [7.291, 3.371, 22.288], [9.418, 3.178, 15.847], [7.293, 7.18, 23.814], [3.792, 3.367, 22.285], [0.318, 3.208, 20.06], [0.38, 5.988, 16.077], [0.293, 1.927, 23.81], [9.04, 6.032, 23.388], [5.544, 2.254, 21.999], [5.743, 9.413, 17.714], [6.538, 7.446, 16.697], [5.542, 6.031, 23.389], [9.041, 2.255, 21.997], [0.29, 4.736, 23.756], [7.209, 8.637, 20.146], [7.422, 0.364, 17.286], [6.373, 8.232, 14.79], [2.041, 7.5, 21.996], [1.995, 9.165, 17.641], [7.291, 8.62, 22.285], [6.03, 2.038, 17.204], [10.349, 9.543, 16.203], [9.681, 8.07, 12.347], [9.148, 10.128, 18.467], [8.294, 3.82, 17.362], [4.509, 4.089, 15.392], [9.014, 4.581, 19.374], [3.763, 9.63, 16.307], [10.339, 10.106, 11.672], [6.493, 5.758, 15.522], [5.646, 6.02, 19.871], [5.639, 1.926, 14.238], [9.44, 5.133, 15.028], [7.455, 4.963, 13.299], [6.686, 0.212, 15.31], [1.724, 8.626, 12.511], [1.189, 0.698, 19.488], [9.36, 1.128, 20.02]]}, "structure_after_r2SCAN": {"cell_angstrom": [10.5, 10.5, 29.0], "elements": "O Si O O O O O O O O O O O Si Si Si O O Si Si O O O O Si Si O Si Si O Si O Si O O O O Si O Si Si O O O Si O O O O O Si O O O O O O O Si O Si O Si O O Si Si Si Si O O O Hf O O Hf Hf O O O O O O O O O O O O Hf O O O Hf O Hf O O O O O O Hf O Hf O O Hf Hf Hf O O Hf O O O Hf Hf O O O O Hf O Hf Hf O Hf O Hf O Hf O O Hf Hf O O O Hf O O O Hf O La La O O O Ca La O O Ca Ca O La O O O Ca", "tags": "011001110001000011001101111100011001001110000010100101100001111000110011111211222221112122211112112122211122112122221122112121221122211222111212111111111111111111", "positions_angstrom": [[9.02, 7.674, 6.068], [1.444, 9.981, 11.685], [3.442, 6.86, 10.756], [6.569, 7.898, 8.678], [5.704, 0.952, 7.72], [9.681, 5.409, 12.332], [5.224, 6.186, 12.91], [1.261, 3.664, 11.443], [7.184, 9.766, 6.13], [5.627, 4.313, 5.502], [6.888, 3.154, 7.386], [0.938, 6.222, 10.617], [9.786, 10.264, 6.028], [10.114, 6.482, 6.406], [3.222, 9.884, 6.348], [6.782, 3.162, 5.758], [5.229, 8.527, 11.536], [2.67, 4.616, 9.508], [4.653, 4.762, 6.768], [9.652, 3.538, 6.042], [5.837, 6.087, 10.454], [2.047, 0.708, 12.58], [3.261, 10.345, 7.9], [5.823, 2.648, 9.763], [4.892, 6.917, 11.483], [2.348, 6.203, 9.769], [2.165, 9.911, 10.232], [2.062, 1.051, 14.163], [9.175, 4.836, 8.664], [6.327, 1.685, 5.268], [5.993, 0.391, 6.196], [6.971, 10.025, 10.122], [7.459, 9.379, 14.224], [0.166, 2.249, 5.901], [3.303, 5.57, 6.343], [3.474, 8.07, 14.447], [5.41, 5.811, 7.733], [2.508, 6.942, 6.76], [6.964, 10.011, 12.794], [5.273, 2.419, 11.254], [7.752, 8.781, 9.378], [2.224, 7.022, 8.352], [3.272, 8.268, 6.268], [9.987, 6.098, 7.998], [8.67, 9.215, 6.558], [1.891, 0.118, 5.727], [9.069, 9.385, 14.209], [4.352, 3.371, 7.604], [5.146, 0.789, 11.572], [10.084, 5.055, 5.596], [0.534, 0.724, 6.43], [9.752, 4.258, 10.026], [1.067, 7.062, 6.048], [3.512, 1.581, 14.712], [6.246, 3.042, 12.364], [8.748, 9.251, 8.18], [8.274, 3.358, 5.186], [9.363, 3.619, 7.626], [5.638, 2.512, 8.193], [3.809, 3.089, 11.402], [6.054, 9.92, 11.443], [0.798, 7.432, 14.659], [0.175, 4.869, 11.195], [4.597, 10.316, 5.628], [0.81, 0.624, 8.06], [6.348, 6.304, 8.933], [2.508, 3.271, 10.446], [2.149, 7.532, 13.691], [2.168, 0.381, 8.95], [7.698, 5.417, 8.928], [8.427, 7.886, 10.516], [2.432, 1.909, 9.562], [4.217, 5.948, 14.773], [2.781, 2.38, 17.584], [8.239, 8.583, 16.763], [2.213, 0.45, 23.258], [2.072, 9.04, 19.472], [10.256, 6.884, 17.443], [3.962, 6.849, 23.69], [3.962, 9.656, 23.631], [7.461, 9.658, 23.638], [7.464, 1.599, 23.689], [3.963, 4.406, 23.636], [7.043, 0.541, 19.209], [7.454, 3.025, 20.056], [4.0, 8.299, 19.982], [9.203, 4.453, 21.682], [0.357, 8.134, 19.94], [9.212, 7.174, 21.875], [9.212, 0.452, 23.261], [5.711, 9.701, 21.677], [1.085, 2.273, 14.703], [7.584, 2.992, 14.821], [5.748, 2.285, 19.197], [1.797, 10.214, 15.011], [2.213, 5.701, 23.263], [4.737, 7.111, 16.387], [7.531, 6.417, 18.199], [9.202, 9.702, 21.676], [0.611, 3.857, 16.726], [7.461, 4.409, 23.644], [5.712, 4.453, 21.681], [5.714, 0.451, 23.262], [5.656, 4.137, 18.294], [6.478, 3.761, 16.527], [4.301, 0.555, 19.278], [3.963, 1.597, 23.688], [0.464, 3.037, 22.163], [2.299, 2.068, 19.458], [2.602, 3.26, 15.892], [2.21, 4.448, 21.68], [3.997, 2.99, 20.091], [3.965, 8.286, 22.16], [2.214, 1.922, 21.871], [5.713, 7.174, 21.877], [2.21, 9.697, 21.675], [5.624, 9.572, 19.567], [8.981, 7.923, 18.759], [0.461, 9.656, 23.628], [0.464, 6.849, 23.688], [2.612, 6.035, 13.368], [2.486, 5.325, 15.844], [0.463, 8.286, 22.158], [9.164, 1.023, 16.369], [7.463, 3.042, 22.165], [9.501, 2.961, 15.761], [7.464, 6.85, 23.691], [3.964, 3.038, 22.162], [0.487, 2.868, 19.954], [0.466, 5.776, 15.967], [0.465, 1.597, 23.687], [9.212, 5.703, 23.266], [5.715, 1.924, 21.876], [5.906, 9.114, 17.614], [6.733, 7.25, 16.479], [5.714, 5.702, 23.266], [9.213, 1.926, 21.874], [0.462, 4.407, 23.634], [7.327, 8.274, 20.03], [7.542, 0.106, 17.215], [6.96, 7.861, 14.465], [2.213, 7.171, 21.873], [2.168, 8.888, 17.534], [7.462, 8.291, 22.162], [6.153, 1.786, 17.145], [10.512, 9.385, 16.154], [9.706, 7.993, 12.283], [9.272, 9.836, 18.396], [8.392, 3.609, 17.272], [4.574, 3.908, 15.376], [9.229, 4.252, 19.25], [3.898, 9.48, 16.203], [10.376, 9.993, 11.534], [6.582, 5.502, 15.434], [5.816, 5.865, 19.731], [5.786, 1.673, 14.118], [9.522, 4.906, 14.94], [7.526, 4.854, 13.288], [6.685, -0.13, 15.286], [1.735, 8.521, 12.454], [1.327, 0.351, 19.374], [9.51, 0.857, 19.9]]}, "run_times": ["melt and quench of 2 cells with the learned potential PET-MAD, 64 runs (162 atoms): 2,109 to 5,651 s each on 4 vCPUs (AMD EPYC, Intel Xeon).", "r²SCAN relaxation, 128 runs (162 atoms): 99 to 1,797 s each on 16 vCPUs (AMD EPYC, Intel Xeon).", "HSE06 single point, 4 runs (162 atoms): 420 to 709 s each on 16 vCPUs (AMD EPYC)."]}